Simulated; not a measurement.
{"formula": "Ba2Ti5O9", "space_group": "Pmm2", "property": "orbital make-up of the electronic states", "method": {"name": "r²SCAN+U (U = 1.4 eV on Ti), with Löwdin's projections of the states", "program": "our DFT code", "known_error": "In our tests on eleven compounds of Cr to Ni, VASP's U, which acts on other orbitals than our DFT code's, gave the d states 1 to 9 points more of the valence edge, in one made the lowest empty state another band's, and moved the d states' centre up by up to 0.4 eV and the anion's p down by up to 0.6 in the five where those were compared, while another choice of orbitals often changes a share by 10 to 60% of itself."}, "notes": ["Our DFT code projects the states on free atoms' orbitals, made orthogonal by Löwdin's method, and our own script averages over energy, so counts and shares are approximate.", "A shell's centre is the mean energy of the middle 80% of its filled states, over all its element's atoms, and its marks are the means around their 10% and 90% points. Its count includes its share of the bonds, so a formally empty shell has one too.", "What a shell has below the lowest energy that is counted, as in the 2s bands of N, O and F, is left out, so its count can be short.", "Energies are from the valence-band top, and states are counted down to −12 eV, or −17 for Ba 5p. A shell may have gaps between its marks, so its centre is a mean and needn't be a level. Weight in a distant band can pull a mark far out, and the centre too.", "The U lowers the filled states of the shell that it acts on and raises the empty ones, so these figures depend on its size.", "The shares of the highest filled and the lowest empty state are means over any states that are degenerate with them. Those within 0.3 eV can differ, since a flatter band nearby can outweigh that state.", "The rest of the states lies in shells that aren't named, such as most elements' outer s, or in no orbital, as between the atoms. Most metals' empty p shells aren't projected on, so their neighbours' counts and shares take in part of that weight.", "The empty d shell of Ba is projected on for the shares, and not for the counts.", "The d shell of Ba is wide enough to take in part of the neighbours' states, so its weight in the filled states can be too high.", "These states are calculated without spin–orbit coupling, which would split Ba 5p.", "The remaining notes are on the crystal's structure and ground state.", "r²SCAN+U can choose the wrong magnetic order, or give one to a crystal that really has none.", "A U can give moments to a compound with one d electron that really has none, as it does the metal SrVO₃, and VO₂, whose ions really pair.", "With a U, an order of the d orbitals can distort a crystal far more than it really does."], "caution": "The crystal's structure or ground state is in some doubt; see the notes after the results.", "values": {"filled_shells": {"Ba 5p": {"electrons_per_atom": 5.9, "centre_eV": -12.73, "lower_mark_eV": -13.0, "upper_mark_eV": -11.1}, "Ti 3d": {"electrons_per_atom": 2.2, "centre_eV": -3.67, "lower_mark_eV": -6.4, "upper_mark_eV": -0.4}, "O 2p": {"electrons_per_atom": 5.0, "centre_eV": -4.8, "lower_mark_eV": -6.4, "upper_mark_eV": -3.1}}, "shares_within_0.3_eV_of_the_valence_band_top_percent": {"Ti 3d": 87, "O 2p": 8, "the rest": 5}, "shares_within_0.3_eV_of_the_conduction_band_bottom_percent": {"Ti 3d": 91, "O 2p": 5, "Ba 5d": 2, "the rest": 2}, "shares_of_the_highest_filled_state_percent": {"Ti 3d": 86, "O 2p": 10, "the rest": 3}, "shares_of_the_lowest_empty_state_percent": {"Ti 3d": 95, "O 2p": 3, "Ba 5d": 1, "the rest": 1}}, "structure": {"cell": {"a": 4.041, "b": 12.231, "c": 4.023}, "sites": [["Ba", "2g", 0, 0.3349, 0], ["Ti", "1a", 0, 0, 0.4984], ["Ti", "1c", 0.5, 0, 0.9988], ["Ti", "1d", 0.5, 0.5, 0.4855], ["Ti", "2h", 0.5, 0.1779, 0.4997], ["O", "1a", 0, 0, 0.9997], ["O", "1b", 0, 0.5, 0.511], ["O", "1d", 0.5, 0.5, 0.0204], ["O", "2g", 0, 0.1681, 0.5046], ["O", "2h", 0.5, 0.1683, 0.0076], ["O", "2h", 0.5, 0.3379, 0.5106]], "relaxed_in": "r²SCAN+U (U = 1.4 eV on Ti)", "starting_structure": "a calculated one, made by putting other elements into a structure from the Materials Project or the Crystallography Open Database and relaxing it with the learned potential PET-OMat"}, "ground_state": {"method": "r²SCAN+U", "program": "our DFT code", "energy_above_hull_meV_per_atom": 40, "magnetic_order": "antiferromagnetic"}, "notes_on_the_results": {"notes": ["The highest energy at which Ba 5p holds most of the states is −12.49 eV, and the next band begins 5.15 eV above that.", "The remaining notes are on the crystal's structure and ground state.", "The crystal's relaxation began in space group P4/mmm with 16 atoms in the primitive cell, and didn't keep that symmetry.", "The lowest calculated mixture of competing phases rests on the fitted energy of Ti, with which that metal's compounds are usually off by 0.1 eV for each of its atoms, and seldom by over 0.3. Alloys and other metal-rich compounds of Ti are left out in r²SCAN+U, and one of them might lower the mixture.", "Against the structure on which the magnetic orders were first compared, the lowest one's relaxation shifts atoms by up to 0.07 Å.", "The electrons with a U may settle in several states, and this is the lowest that a search found in this cell."]}, "run_times": {"this_property": ["Our DFT code, r²SCAN+U single point with density of states, 2 runs (32 atoms, 84 k-points, 490-point k-mesh for the density of states, spin-polarised): 2.2 to 2.9 min each on 16 vCPUs (AMD EPYC).", "Of these, the runs added for the analysis of the shells (methods run: r²SCAN+U) used 35 vCPU-minutes.", "Of these, the runs added for the analysis of the band edges (methods run: r²SCAN+U) used 46 vCPU-minutes.", "A calculation may also rest on runs that weren't added for it."]}}